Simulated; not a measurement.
{"formula": "Ag2HgSnSe4", "space_group": "Pmn2_1", "property": "point defect", "of": {"defect": "La on Hg's site"}, "method": {"name": "HSE06 supercell at one k-point, with the atoms relaxed from where r²SCAN+rVV10 left them after a search in PBEsol, and corrected for its size, with r²SCAN+rVV10's changes of energy in a larger supercell of 96 atoms", "program": "VASP 6.6.1, with our DFT code for the band gap and the permittivities, and pydefect 0.10.1 for the correction", "known_error": "Twenty donors' levels were 0.13 eV from measured ones on average, but the eight deeper than 0.1 eV were 0.3 off and the worst 1.2; those tests had no larger supercell, no relaxation in the hybrid and no host whose gap r²SCAN closes."}, "notes": ["Charges from +1 to −1 were calculated, in a supercell of 48 atoms whose images lie 10.3 Å apart. There, at one mean-value k-point, away from Γ, VASP relaxed 13 defect structures with PBEsol, and then, with r²SCAN+rVV10, the best at each charge that the defect held. A relaxation stops, often at its first step in the second functional, once it is predicted to gain under 4 meV more in the first or 8 meV in the second, and that gain is counted. One that runs out of steps may have up to 50 meV left. The size correction (after Kumagai and Oba) uses a static permittivity taken as 12.4 to 16.6 by axis. In our DFT code's perturbation theory with r²SCAN a polar vibration is too near zero in frequency to fix the permittivity, and that vibration is taken as real and very soft. That functional gives this crystal next to no gap, so the permittivity is a rough one, from a coarse k-mesh that avoids the points of high symmetry.", "A shallow level's depth isn't the hybrid's own, since the model takes its mass and permittivity from the study in r²SCAN.", "The remaining notes are on the crystal's structure and ground state.", "r²SCAN+rVV10 puts Cu's and Ag's filled d levels too high, so such a compound's gap is typically 0.6 to 1.1 eV too narrow, and can close."], "caution": "Some of these results are doubtful; see the notes after them.", "structure": {"cell": {"a": 8.386, "b": 7.45, "c": 7.073}, "sites": [["Ag", "4b", 0.2438, 0.1794, 0], ["Hg", "2a", 0, 0.3518, 0.4695], ["Sn", "2a", 0, 0.6678, 0.9791], ["Se", "2a", 0, 0.3489, 0.8529], ["Se", "2a", 0, 0.6828, 0.3408], ["Se", "4b", 0.2554, 0.1562, 0.3665]], "relaxed_in": "r²SCAN+rVV10", "starting_structure": "a measured one from the Crystallography Open Database"}, "values": {"host_band_gap_eV": 0.47, "stable_charges": [1, 0], "transition_levels": [{"charges": "+1/0", "above_valence_band_eV": 0.47, "below_conduction_band_eV": 0.0, "kind": "shallow donor"}]}, "ground_state": {"method": "r²SCAN+rVV10", "program": "our DFT code", "energy_above_hull_meV_per_atom": 14, "magnetic_order": "none"}, "notes_on_the_results": {"notes": ["VASP then relaxed the perfect cell and three of the defect's structures in HSE06, on the same lattice but without dispersion forces. The perfect cell's atoms moved by up to 0.05 Å, which gained 0.09 eV, and the defect's structures were given the same moves beforehand. The valence-band top is the perfect cell's highest level, moved by r²SCAN's step from its k-point to the true top. The gap of 0.47 eV is HSE06's by our DFT code on r²SCAN's structure, plus the 0.04 eV by which relaxing widened it at the cell's k-point. Spin–orbit coupling is left out, and may narrow that gap by up to a few tenths of an eV.", "With r²SCAN+rVV10, VASP also relaxed the states that are stable or nearly so in a larger supercell, of 96 atoms whose images lie 13.3 Å apart, and corrected them likewise. That changed their energies by +0.03 eV at +1. HSE06 wasn't run in that cell, and its energies at those charges are given the same changes.", "As the Fermi level rises through the gap, the defect's charge goes from +1 to 0. (+1/0) is shallow: no deeper state of its electron was found, and a hydrogen-like model with a calculated band mass of 0.097 free-electron masses binds it by under 0.01 eV. No negative state was found to be stable in the gap.", "Counting from the valence-band top, the study from r²SCAN+rVV10's energies, in HSE06's gap of 0.43 eV on r²SCAN's structure, has (+1/0) shallow, under 0.01 eV from the conduction-band bottom by a hydrogen-like model.", "At a charge of +1, it has 5 Se at 2.88 to 3.28 Å, where Hg had 4 Se at 2.62 to 2.69 Å, and lies 0.7 Å off the site.", "In HSE06 some of the charge is in a band at a charge of 0, so that state is left out.", "The defect's own relaxation in HSE06 gained 0.03 eV at +1 and 0.09 eV at −1.", "Where La has a partly filled d or f shell, its levels are less sure, since its starting structures and spins come from semilocal functionals, and a hybrid too can misplace such a shell. At a charge of −1 the extra electrons spread widely from each of the search's usual starting structures that settled in PBEsol, whose conduction band lies too low. So four distorted starting structures were relaxed again at a k-point where that band lies 0.27 eV higher. The lowest structure that kept those electrons localised was relaxed in r²SCAN+rVV10 at the usual k-point, and kept them there too.", "These further numbers aren't settled. A state at a charge of 0 isn't counted, since some of the charge is in a band. If it is counted, then by HSE06's own states, at +1, 0 and −1, (+1/0) lies 0.92 eV inside the conduction band. The energy of so spread an electron depends on the cell. At its one k-point, the perfect crystal's lowest empty level lies 1.20 eV above the conduction-band bottom, and the electron gains up to 0.10 eV by exchange with itself.", "With so narrow a gap in r²SCAN the bands are far from parabolic, so the band mass is rough, and so is a shallow level's depth. Only the nearest neighbours are listed, so longer bonds may be left out.", "In r²SCAN+rVV10 the crystal's bands meet or nearly do, so its step to the valence-band top is rough."]}, "run_times": {"this_property": ["Our DFT code, r²SCAN single point, 2 runs (16 atoms): 23 s (24 k-points) and 72 s (200 k-points) on 4 vCPUs (Intel Xeon).", "Our DFT code, r²SCAN single point with band energies (16 atoms, 120 k-points, bands at 127 k-points): 4 s on one H100 GPU.", "Our DFT code, r²SCAN single point with band energies, 2 runs (16 atoms, 120 k-points): 14 s (bands at 20 k-points) and 31 s (bands at 18 k-points) on 16 vCPUs.", "Our DFT code, r²SCAN single point with band energies (16 atoms, 54 k-points, bands at 4 k-points): 40 s on 4 vCPUs (Intel Xeon).", "Our DFT code, HSE06 single point with band energies, 2 runs (16 atoms, 36 k-points): 3.4 min (bands at 4 k-points) and 12 min (bands at 3 k-points) on 16 vCPUs (AMD EPYC).", "Our DFT code, HSE06 single point (16 atoms, 36 k-points): 9.7 min on 16 vCPUs (Intel Xeon).", "Our DFT code, r²SCAN DFPT permittivity and Born charges with their ground state (16 atoms, 3×3×3 k-mesh): 6.3 min on 16 vCPUs (AMD EPYC).", "Our DFT code, r²SCAN DFPT Γ-point phonons with their ground state (16 atoms, 3×3×3 k-mesh): 76 min on 16 vCPUs (AMD EPYC).", "pydefect, finite-size charge corrections, 17 runs: 2 to 3 s each on 4 vCPUs, summing to 35 s.", "Its runs, timed or not, include those on the perfect crystal, and the semilocal search for the defect's structures."]}}